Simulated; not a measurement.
{"material": "amorphous Hf₀.₉Y₀.₁O₁.₉₅ on 4H-SiC", "family": "amorphous insulators on GaN and silicon carbide", "design": {"channel": "4H-SiC", "host": "Hf", "guest": "Y", "share": 0.1, "nitrogen": 0}, "what": "one periodic stack of amorphous Hf₀.₉Y₀.₁O₁.₉₅ and 4H-SiC(0001), with two interfaces", "formula": "Hf32Y4C120H24O82Si120", "method": "Quenched from the melt with the learned potential PET-MAD, and partly relaxed in r²SCAN with the channel's inner planes held. The barriers use this stack's line-up, HSE06 edges for the channel, and dielectric-dependent PBE0 edges for the vibrating glass. The channel is two mirrored halves, whose backs are capped with hydrogen and face each other across a gap.", "check_against_measurements": {"summary": "Barriers for holes were compared with 18 photoemission values from three groups, mostly of simple oxides on GaN. A change of insulator within one group's values was 0.63 eV off, against 1.03 eV for predicting no change, but among the metal oxides alone it was hardly better than predicting no change. Barriers for electrons failed the same check (1.6 eV off, no better than no change), and oxynitrides, the interface's own dipole and the other properties are unchecked.", "properties": {"barrier for holes": {"bar": "missed, with an error in a change of 0.63 eV, where 0.5 was allowed and predicting no change gives 1.03", "least_change_taken_as_resolved": "0.65 eV"}}, "failed": {"barrier for electrons": "an error in a change of 1.63 eV, against a bar of 0.50 and 1.60 for predicting no change"}}, "known_limit": "Against 12 measured cases on GaN and SiC, ten of this method's conduction edges were within about 0.8 eV, as often high as low. MgO's was about 3 eV too low, and that of an oxide of Al and Ti 1.5 eV too high. So a change in the barrier for electrons between insulators was no better than predicting none.", "caveats": ["By our own rule, a cell is partly crystallised if its cations' strongest Bragg peak is over half a perfect crystal's. Glassy ones have 0.15 to 0.4 of it, and some lie between.", "The hybrid's gaps of these glasses can miss those of real films by about 2 eV either way. Silica's is 9.9 eV against a measured 8.9 (Afanas'ev and Stesmans, 2000), and MgO's barriers on GaN are 2.3 eV for holes and 0.1 for electrons, against a measured 1.2 and 2.8 (Supardan and colleagues, 2019)."], "against_photoemission": "This very pair wasn't compared. In the check's HfO₂ on 4H-SiC, the insulator's conduction edge over the channel's valence edge is 0.23 eV above one group's measured value, and the barrier for holes is 0.57 eV above one group's measured value. This design may miss by another amount.", "quench_ps": 14.4, "partly_crystallised": false, "strongest_bragg_peak_of_the_cations": 0.235, "barriers_ev": {"electrons": 0.846, "holes": 2.188}, "r2scan_gap_at_one_k_point_ev": 3.044, "largest_force_left_ev_angstrom": 0.152, "structure_from_learned_potential": {"lattice_angstrom": [[9.228, 5.328, 0.0], [-9.228, 5.328, 0.0], [0.0, 0.0, 45.626]], "sites_fractional": [["Si", 0.9993, 0.5004, 0.6007], ["Si", 0.1642, 0.8328, 0.6006], ["Si", 0.003, 0.0015, 0.6011], ["Si", 0.166, 0.3284, 0.6004], ["Si", 0.3288, 0.6605, 0.602], ["Si", 0.3393, 0.171, 0.5991], ["Si", 0.5012, 0.5022, 0.6019], ["Si", 0.6658, 0.8346, 0.6019], ["Si", 0.5004, 0.9985, 0.6017], ["Si", 0.6658, 0.3367, 0.6002], ["Si", 0.8305, 0.6686, 0.5995], ["Si", 0.8306, 0.1679, 0.6006], ["C", 0.1659, 0.666, 0.5873], ["C", 0.3339, 0.9994, 0.5876], ["C", 0.1684, 0.1658, 0.5862], ["C", 0.3327, 0.4971, 0.5874], ["C", 0.4976, 0.8301, 0.5881], ["C", 0.5023, 0.3385, 0.5861], ["C", 0.6646, 0.6687, 0.5872], ["C", 0.8332, 0.001, 0.5881], ["C", 0.6647, 0.1676, 0.587], ["C", 0.834, 0.5021, 0.5869], ["C", 0.9984, 0.8338, 0.5865], ["C", 0.9999, 0.3334, 0.5877], ["Si", 0.1666, 0.6665, 0.5457], ["Si", 0.3335, 0.9996, 0.5458], ["Si", 0.1669, 0.1666, 0.5452], ["Si", 0.3335, 0.4994, 0.5458], ["Si", 0.4994, 0.8324, 0.5461], ["Si", 0.5004, 0.3347, 0.5452], ["Si", 0.6658, 0.6671, 0.5456], ["Si", 0.833, 0.9999, 0.546], ["Si", 0.666, 0.1667, 0.5456], ["Si", 0.8336, 0.5004, 0.5454], ["Si", 0.9997, 0.8335, 0.5454], ["Si", 0.0, 0.3335, 0.5457], ["C", 0.1667, 0.5, 0.5318], ["C", 0.3333, 0.8333, 0.5318], ["C", 0.1667, 1.0, 0.5318], ["C", 0.3333, 0.3333, 0.5318], ["C", 0.5, 0.6667, 0.5318], ["C", 0.5, 0.1667, 0.5318], ["C", 0.6667, 0.5, 0.5318], ["C", 0.8333, 0.8333, 0.5318], ["C", 0.6667, 1.0, 0.5318], ["C", 0.8333, 0.3333, 0.5318], ["C", 0.0, 0.6667, 0.5318], ["C", 0.0, 0.1667, 0.5318], ["Si", 0.1667, 0.5, 0.4903], ["Si", 0.3333, 0.8333, 0.4903], ["Si", 0.1667, 1.0, 0.4903], ["Si", 0.3333, 0.3333, 0.4903], ["Si", 0.5, 0.6667, 0.4903], ["Si", 0.5, 0.1667, 0.4903], ["Si", 0.6667, 0.5, 0.4903], ["Si", 0.8333, 0.8333, 0.4903], ["Si", 0.6667, 1.0, 0.4903], ["Si", 0.8333, 0.3333, 0.4903], ["Si", 0.0, 0.6667, 0.4903], ["Si", 0.0, 0.1667, 0.4903], ["C", 0.1667, 0.6667, 0.4764], ["C", 0.3333, 0.0, 0.4764], ["C", 0.1667, 0.1667, 0.4764], ["C", 0.3333, 0.5, 0.4764], ["C", 0.5, 0.8333, 0.4764], ["C", 0.5, 0.3333, 0.4764], ["C", 0.6667, 0.6667, 0.4764], ["C", 0.8333, 0.0, 0.4764], ["C", 0.6667, 0.1667, 0.4764], ["C", 0.8333, 0.5, 0.4764], ["C", 0.0, 0.8333, 0.4764], ["C", 0.0, 0.3333, 0.4764], ["Si", 0.1667, 0.6667, 0.4351], ["Si", 0.3333, 0.0, 0.4351], ["Si", 0.1667, 0.1667, 0.4351], ["Si", 0.3333, 0.5, 0.4351], ["Si", 0.5, 0.8333, 0.4351], ["Si", 0.5, 0.3333, 0.4351], ["Si", 0.6667, 0.6667, 0.4351], ["Si", 0.8333, 0.0, 0.4351], ["Si", 0.6667, 0.1667, 0.4351], ["Si", 0.8333, 0.5, 0.4351], ["Si", 0.0, 0.8333, 0.4351], ["Si", 0.0, 0.3333, 0.4351], ["C", 1.0, 0.5, 0.4214], ["C", 0.1667, 0.8333, 0.4214], ["C", 0.0, 0.0, 0.4214], ["C", 0.1667, 0.3333, 0.4214], ["C", 0.3333, 0.6667, 0.4214], ["C", 0.3333, 0.1667, 0.4214], ["C", 0.5, 0.5, 0.4214], ["C", 0.6667, 0.8333, 0.4214], ["C", 0.5, 1.0, 0.4214], ["C", 0.6667, 0.3333, 0.4214], ["C", 0.8333, 0.6667, 0.4214], ["C", 0.8333, 0.1667, 0.4214], ["Si", 1.0, 0.5, 0.3799], ["Si", 0.1667, 0.8333, 0.3799], ["Si", 0.0, 0.0, 0.3799], ["Si", 0.1667, 0.3333, 0.3799], ["Si", 0.3333, 0.6667, 0.3799], ["Si", 0.3333, 0.1667, 0.3799], ["Si", 0.5, 0.5, 0.3799], ["Si", 0.6667, 0.8333, 0.3799], ["Si", 0.5, 1.0, 0.3799], ["Si", 0.6667, 0.3333, 0.3799], ["Si", 0.8333, 0.6667, 0.3799], ["Si", 0.8333, 0.1667, 0.3799], ["C", 0.1667, 0.6667, 0.3661], ["C", 0.3333, 0.0, 0.3661], ["C", 0.1667, 0.1667, 0.3661], ["C", 0.3333, 0.5, 0.3661], ["C", 0.5, 0.8333, 0.3661], ["C", 0.5, 0.3333, 0.3661], ["C", 0.6667, 0.6667, 0.3661], ["C", 0.8333, 0.0, 0.3661], ["C", 0.6667, 0.1667, 0.3661], ["C", 0.8333, 0.5, 0.3661], ["C", 0.0, 0.8333, 0.3661], ["C", 0.0, 0.3333, 0.3661], ["H", 0.1667, 0.6667, 0.3426], ["H", 0.3333, 0.0, 0.3426], ["H", 0.1667, 0.1667, 0.3426], ["H", 0.3333, 0.5, 0.3426], ["H", 0.5, 0.8333, 0.3426], ["H", 0.5, 0.3333, 0.3426], ["H", 0.6667, 0.6667, 0.3426], ["H", 0.8333, 0.0, 0.3426], ["H", 0.6667, 0.1667, 0.3426], ["H", 0.8333, 0.5, 0.3426], ["H", 0.0, 0.8333, 0.3426], ["H", 0.0, 0.3333, 0.3426], ["Si", 0.9989, 0.505, 0.9985], ["Si", 0.1685, 0.8371, 0.0006], ["Si", 0.9993, 0.0019, 0.0014], ["Si", 0.1617, 0.3285, 0.9993], ["Si", 0.3287, 0.6645, 0.9985], ["Si", 0.3344, 0.1747, 0.0023], ["Si", 0.5035, 0.5047, 0.9991], ["Si", 0.6671, 0.8365, 0.0001], ["Si", 0.4972, 0.0028, 0.9987], ["Si", 0.6668, 0.3339, 0.9997], ["Si", 0.8318, 0.6653, 0.9998], ["Si", 0.8305, 0.1648, 0.998], ["C", 0.1659, 0.6681, 0.0133], ["C", 0.3333, 0.0036, 0.014], ["C", 0.1651, 0.1682, 0.0152], ["C", 0.3313, 0.4989, 0.0122], ["C", 0.4962, 0.8334, 0.012], ["C", 0.5037, 0.3391, 0.0141], ["C", 0.6679, 0.6696, 0.0138], ["C", 0.8321, 0.0024, 0.0142], ["C", 0.6656, 0.166, 0.0128], ["C", 0.8333, 0.5007, 0.0136], ["C", 0.9992, 0.8327, 0.0132], ["C", 0.9969, 0.3349, 0.0118], ["Si", 0.1665, 0.6666, 0.055], ["Si", 0.3336, 0.0005, 0.0553], ["Si", 0.1663, 0.1673, 0.0558], ["Si", 0.333, 0.4998, 0.0545], ["Si", 0.499, 0.8332, 0.0545], ["Si", 0.5012, 0.3349, 0.0553], ["Si", 0.667, 0.667, 0.0551], ["Si", 0.8329, 0.0008, 0.0552], ["Si", 0.6666, 0.1663, 0.0546], ["Si", 0.8334, 0.5, 0.055], ["Si", 0.9996, 0.8329, 0.0551], ["Si", 0.9991, 0.3335, 0.0543], ["C", 0.1667, 0.5, 0.0689], ["C", 0.3333, 0.8333, 0.0689], ["C", 0.1667, 1.0, 0.0689], ["C", 0.3333, 0.3333, 0.0689], ["C", 0.5, 0.6667, 0.0689], ["C", 0.5, 0.1667, 0.0689], ["C", 0.6667, 0.5, 0.0689], ["C", 0.8333, 0.8333, 0.0689], ["C", 0.6667, 1.0, 0.0689], ["C", 0.8333, 0.3333, 0.0689], ["C", 0.0, 0.6667, 0.0689], ["C", 0.0, 0.1667, 0.0689], ["Si", 0.1667, 0.5, 0.1104], ["Si", 0.3333, 0.8333, 0.1104], ["Si", 0.1667, 1.0, 0.1104], ["Si", 0.3333, 0.3333, 0.1104], ["Si", 0.5, 0.6667, 0.1104], ["Si", 0.5, 0.1667, 0.1104], ["Si", 0.6667, 0.5, 0.1104], ["Si", 0.8333, 0.8333, 0.1104], ["Si", 0.6667, 1.0, 0.1104], ["Si", 0.8333, 0.3333, 0.1104], ["Si", 0.0, 0.6667, 0.1104], ["Si", 0.0, 0.1667, 0.1104], ["C", 0.1667, 0.6667, 0.1242], ["C", 0.3333, 0.0, 0.1242], ["C", 0.1667, 0.1667, 0.1242], ["C", 0.3333, 0.5, 0.1242], ["C", 0.5, 0.8333, 0.1242], ["C", 0.5, 0.3333, 0.1242], ["C", 0.6667, 0.6667, 0.1242], ["C", 0.8333, 0.0, 0.1242], ["C", 0.6667, 0.1667, 0.1242], ["C", 0.8333, 0.5, 0.1242], ["C", 0.0, 0.8333, 0.1242], ["C", 0.0, 0.3333, 0.1242], ["Si", 0.1667, 0.6667, 0.1656], ["Si", 0.3333, 0.0, 0.1656], ["Si", 0.1667, 0.1667, 0.1656], ["Si", 0.3333, 0.5, 0.1656], ["Si", 0.5, 0.8333, 0.1656], ["Si", 0.5, 0.3333, 0.1656], ["Si", 0.6667, 0.6667, 0.1656], ["Si", 0.8333, 0.0, 0.1656], ["Si", 0.6667, 0.1667, 0.1656], ["Si", 0.8333, 0.5, 0.1656], ["Si", 0.0, 0.8333, 0.1656], ["Si", 0.0, 0.3333, 0.1656], ["C", 1.0, 0.5, 0.1792], ["C", 0.1667, 0.8333, 0.1792], ["C", 0.0, 0.0, 0.1792], ["C", 0.1667, 0.3333, 0.1792], ["C", 0.3333, 0.6667, 0.1792], ["C", 0.3333, 0.1667, 0.1792], ["C", 0.5, 0.5, 0.1792], ["C", 0.6667, 0.8333, 0.1792], ["C", 0.5, 1.0, 0.1792], ["C", 0.6667, 0.3333, 0.1792], ["C", 0.8333, 0.6667, 0.1792], ["C", 0.8333, 0.1667, 0.1792], ["Si", 1.0, 0.5, 0.2207], ["Si", 0.1667, 0.8333, 0.2207], ["Si", 0.0, 0.0, 0.2207], ["Si", 0.1667, 0.3333, 0.2207], ["Si", 0.3333, 0.6667, 0.2207], ["Si", 0.3333, 0.1667, 0.2207], ["Si", 0.5, 0.5, 0.2207], ["Si", 0.6667, 0.8333, 0.2207], ["Si", 0.5, 1.0, 0.2207], ["Si", 0.6667, 0.3333, 0.2207], ["Si", 0.8333, 0.6667, 0.2207], ["Si", 0.8333, 0.1667, 0.2207], ["C", 0.1667, 0.6667, 0.2346], ["C", 0.3333, 0.0, 0.2346], ["C", 0.1667, 0.1667, 0.2346], ["C", 0.3333, 0.5, 0.2346], ["C", 0.5, 0.8333, 0.2346], ["C", 0.5, 0.3333, 0.2346], ["C", 0.6667, 0.6667, 0.2346], ["C", 0.8333, 0.0, 0.2346], ["C", 0.6667, 0.1667, 0.2346], ["C", 0.8333, 0.5, 0.2346], ["C", 0.0, 0.8333, 0.2346], ["C", 0.0, 0.3333, 0.2346], ["H", 0.1667, 0.6667, 0.258], ["H", 0.3333, 0.0, 0.258], ["H", 0.1667, 0.1667, 0.258], ["H", 0.3333, 0.5, 0.258], ["H", 0.5, 0.8333, 0.258], ["H", 0.5, 0.3333, 0.258], ["H", 0.6667, 0.6667, 0.258], ["H", 0.8333, 0.0, 0.258], ["H", 0.6667, 0.1667, 0.258], ["H", 0.8333, 0.5, 0.258], ["H", 0.0, 0.8333, 0.258], ["H", 0.0, 0.3333, 0.258], ["O", 0.3104, 0.6303, 0.6373], ["Hf", 0.8995, 0.0088, 0.7154], ["O", 0.6199, 0.0823, 0.8479], ["O", 0.3668, 0.801, 0.8494], ["O", 0.0699, 0.0169, 0.6987], ["O", 0.8807, 0.8826, 0.9162], ["O", 0.1633, 0.0925, 0.9167], ["O", 0.6613, 0.3495, 0.6357], ["O", 0.8571, 0.1371, 0.6906], ["O", 0.1836, 0.8444, 0.964], ["O", 0.5124, 0.1869, 0.7976], ["O", 0.7575, 0.2962, 0.9107], ["O", 0.3303, 0.5017, 0.7368], ["Hf", 0.9914, 0.128, 0.9336], ["O", 0.8263, 0.0765, 0.8122], ["Hf", 0.8088, 0.4701, 0.9324], ["O", 0.0349, 0.2044, 0.7401], ["O", 0.3884, 0.233, 0.7407], ["Hf", 0.0646, 0.4349, 0.8825], ["O", 0.4952, 0.9149, 0.6999], ["O", 0.6409, 0.4063, 0.8451], ["Y", 0.3279, 0.4796, 0.9343], ["O", 0.3274, 0.3224, 0.6815], ["O", 0.5146, 0.9944, 0.6372], ["Hf", 0.6521, 0.0058, 0.6684], ["Hf", 0.043, 0.9291, 0.8864], ["Hf", 0.6695, 0.6802, 0.6681], ["O", 0.3382, 0.19, 0.9671], ["O", 0.8213, 0.6719, 0.636], ["O", 0.8178, 0.09, 0.906], ["O", 0.6898, 0.4646, 0.755], ["Hf", 0.659, 0.1215, 0.8068], ["Hf", 0.3257, 0.1139, 0.7759], ["O", 0.7269, 0.6386, 0.8156], ["Hf", 0.1179, 0.4191, 0.7406], ["O", 0.4598, 0.6597, 0.8059], ["O", 0.8287, 0.9661, 0.7568], ["Y", 0.695, 0.7995, 0.7912], ["O", 0.8226, 0.1728, 0.6367], ["Hf", 0.9877, 0.6761, 0.6623], ["O", 0.7978, 0.3339, 0.798], ["Hf", 0.3617, 0.7727, 0.8067], ["O", 0.827, 0.1527, 0.9613], ["Hf", 0.7106, 0.7195, 0.9362], ["O", 0.7227, 0.5639, 0.9068], ["O", 0.9188, 0.3055, 0.8522], ["O", 0.1297, 0.7535, 0.6946], ["Hf", 0.81, 0.0604, 0.8617], ["O", 0.4682, 0.1276, 0.912], ["Hf", 0.8376, 0.5714, 0.7243], ["O", 0.1037, 0.4178, 0.6924], ["Hf", 0.9926, 0.1135, 0.7838], ["O", 0.5104, 0.5152, 0.6386], ["O", 0.7014, 0.8584, 0.6957], ["Hf", 0.2832, 0.4749, 0.6664], ["O", 0.6777, 0.8381, 0.8584], ["O", 0.5997, 0.6819, 0.7484], ["O", 0.2031, 0.8622, 0.9079], ["O", 0.8226, 0.6511, 0.9633], ["Hf", 0.6468, 0.1003, 0.9278], ["O", 0.3053, 0.6493, 0.9618], ["O", 0.4708, 0.544, 0.859], ["O", 0.8506, 0.7145, 0.6902], ["Hf", 0.008, 0.4462, 0.8136], ["Hf", 0.6835, 0.5914, 0.8613], ["O", 0.67, 0.8385, 0.6391], ["Hf", 0.8946, 0.3262, 0.6705], ["O", 0.1842, 0.9533, 0.8524], ["O", 0.0233, 0.0119, 0.6365], ["O", 0.1637, 0.3135, 0.6368], ["O", 0.9886, 0.4986, 0.6375], ["Hf", 0.6685, 0.4343, 0.8012], ["O", 0.3547, 0.0899, 0.6833], ["O", 0.9757, 0.6182, 0.807], ["Y", 0.4028, 0.0022, 0.8708], ["O", 0.3055, 0.747, 0.7378], ["Hf", 0.1884, 0.1253, 0.6649], ["O", 0.2409, 0.9482, 0.7459], ["O", 0.075, 0.3382, 0.7877], ["O", 0.4909, 0.0135, 0.9625], ["O", 0.6737, 0.8394, 0.9645], ["Y", 0.3328, 0.4396, 0.8192], ["Hf", 0.5287, 0.2886, 0.6701], ["O", 0.0005, 0.5291, 0.9618], ["O", 0.951, 0.9157, 0.8011], ["O", 0.9959, 0.5181, 0.7422], ["Hf", 0.4784, 0.7363, 0.8777], ["O", 0.9505, 0.7385, 0.7494], ["Hf", 0.3002, 0.0416, 0.9381], ["O", 1.0, 0.5575, 0.9063], ["O", 0.1458, 0.8207, 0.636], ["O", 0.0017, 0.0103, 0.9663], ["O", 0.1901, 0.6035, 0.7868], ["O", 0.9106, 0.7438, 0.8618], ["Hf", 0.4803, 0.7343, 0.7235], ["O", 0.1498, 0.3122, 0.9633], ["O", 0.4748, 0.415, 0.7874], ["O", 0.5316, 0.6602, 0.9131], ["Hf", 0.493, 0.4438, 0.7414], ["O", 0.5265, 0.9236, 0.9], ["O", 0.9917, 0.0569, 0.8642], ["Hf", 0.1702, 0.6873, 0.9327], ["O", 0.6772, 0.3354, 0.964], ["O", 0.6093, 0.4684, 0.699], ["Hf", 0.027, 0.8147, 0.8236], ["O", 0.2005, 0.1748, 0.7956], ["O", 0.2248, 0.8727, 0.798], ["Hf", 0.3074, 0.9171, 0.7075], ["O", 0.3583, 0.1877, 0.6348], ["O", 0.5429, 0.9273, 0.787], ["O", 0.6658, 0.2078, 0.681], ["O", 0.5136, 0.5217, 0.9632], ["O", 0.8808, 0.4883, 0.6877], ["O", 0.1779, 0.5019, 0.8436], ["Hf", 0.1232, 0.7286, 0.7616], ["O", 0.265, 0.6123, 0.9028], ["O", 0.4668, 0.6283, 0.687], ["O", 0.1117, 0.3195, 0.9083]]}, "structure_after_r2scan": {"lattice_angstrom": [[9.228, 5.328, 0.0], [-9.228, 5.328, 0.0], [0.0, 0.0, 45.626]], "sites_fractional": [["Si", 0.9992, 0.4985, 0.6005], ["Si", 0.1632, 0.8308, 0.6013], ["Si", 0.0037, 0.0011, 0.6011], ["Si", 0.1647, 0.328, 0.6], ["Si", 0.3297, 0.6595, 0.6025], ["Si", 0.3386, 0.1678, 0.5995], ["Si", 0.5003, 0.5004, 0.6014], ["Si", 0.6667, 0.8339, 0.601], ["Si", 0.5004, 0.9967, 0.602], ["Si", 0.665, 0.3347, 0.6009], ["Si", 0.8316, 0.6679, 0.5992], ["Si", 0.8304, 0.166, 0.6004], ["C", 0.1664, 0.6651, 0.5877], ["C", 0.3332, 0.9969, 0.5879], ["C", 0.169, 0.1654, 0.5864], ["C", 0.3323, 0.4965, 0.5873], ["C", 0.4977, 0.8291, 0.5881], ["C", 0.5015, 0.336, 0.5865], ["C", 0.665, 0.6672, 0.587], ["C", 0.834, 0.0002, 0.5878], ["C", 0.6644, 0.1664, 0.5873], ["C", 0.8335, 0.5003, 0.5871], ["C", 0.9991, 0.8333, 0.5866], ["C", 0.9988, 0.3318, 0.5872], ["Si", 0.1668, 0.6664, 0.546], ["Si", 0.3333, 0.9989, 0.5459], ["Si", 0.1672, 0.1664, 0.5453], ["Si", 0.3334, 0.4993, 0.5458], ["Si", 0.4992, 0.8322, 0.5461], ["Si", 0.5002, 0.3341, 0.5454], ["Si", 0.6659, 0.6668, 0.5455], ["Si", 0.8334, 0.9998, 0.5459], ["Si", 0.6658, 0.1665, 0.5458], ["Si", 0.8334, 0.4999, 0.5455], ["Si", 0.0, 0.8335, 0.5454], ["Si", 0.9997, 0.3332, 0.5455], ["C", 0.1667, 0.5, 0.5318], ["C", 0.3333, 0.8333, 0.5318], ["C", 0.1667, 1.0, 0.5318], ["C", 0.3333, 0.3333, 0.5318], ["C", 0.5, 0.6667, 0.5318], ["C", 0.5, 0.1667, 0.5318], ["C", 0.6667, 0.5, 0.5318], ["C", 0.8333, 0.8333, 0.5318], ["C", 0.6667, 1.0, 0.5318], ["C", 0.8333, 0.3333, 0.5318], ["C", 0.0, 0.6667, 0.5318], ["C", 0.0, 0.1667, 0.5318], ["Si", 0.1667, 0.5, 0.4903], ["Si", 0.3333, 0.8333, 0.4903], ["Si", 0.1667, 1.0, 0.4903], ["Si", 0.3333, 0.3333, 0.4903], ["Si", 0.5, 0.6667, 0.4903], ["Si", 0.5, 0.1667, 0.4903], ["Si", 0.6667, 0.5, 0.4903], ["Si", 0.8333, 0.8333, 0.4903], ["Si", 0.6667, 1.0, 0.4903], ["Si", 0.8333, 0.3333, 0.4903], ["Si", 0.0, 0.6667, 0.4903], ["Si", 0.0, 0.1667, 0.4903], ["C", 0.1667, 0.6667, 0.4764], ["C", 0.3333, 0.0, 0.4764], ["C", 0.1667, 0.1667, 0.4764], ["C", 0.3333, 0.5, 0.4764], ["C", 0.5, 0.8333, 0.4764], ["C", 0.5, 0.3333, 0.4764], ["C", 0.6667, 0.6667, 0.4764], ["C", 0.8333, 0.0, 0.4764], ["C", 0.6667, 0.1667, 0.4764], ["C", 0.8333, 0.5, 0.4764], ["C", 0.0, 0.8333, 0.4764], ["C", 0.0, 0.3333, 0.4764], ["Si", 0.1667, 0.6667, 0.4351], ["Si", 0.3333, 0.0, 0.4351], ["Si", 0.1667, 0.1667, 0.4351], ["Si", 0.3333, 0.5, 0.4351], ["Si", 0.5, 0.8333, 0.4351], ["Si", 0.5, 0.3333, 0.4351], ["Si", 0.6667, 0.6667, 0.4351], ["Si", 0.8333, 0.0, 0.4351], ["Si", 0.6667, 0.1667, 0.4351], ["Si", 0.8333, 0.5, 0.4351], ["Si", 0.0, 0.8333, 0.4351], ["Si", 0.0, 0.3333, 0.4351], ["C", 1.0, 0.5, 0.4214], ["C", 0.1667, 0.8333, 0.4214], ["C", 0.0, 0.0, 0.4214], ["C", 0.1667, 0.3333, 0.4214], ["C", 0.3333, 0.6667, 0.4214], ["C", 0.3333, 0.1667, 0.4214], ["C", 0.5, 0.5, 0.4214], ["C", 0.6667, 0.8333, 0.4214], ["C", 0.5, 1.0, 0.4214], ["C", 0.6667, 0.3333, 0.4214], ["C", 0.8333, 0.6667, 0.4214], ["C", 0.8333, 0.1667, 0.4214], ["Si", 1.0, 0.5, 0.3799], ["Si", 0.1667, 0.8333, 0.3799], ["Si", 0.0, 0.0, 0.3799], ["Si", 0.1667, 0.3333, 0.3799], ["Si", 0.3333, 0.6667, 0.3799], ["Si", 0.3333, 0.1667, 0.3799], ["Si", 0.5, 0.5, 0.3799], ["Si", 0.6667, 0.8333, 0.3799], ["Si", 0.5, 1.0, 0.3799], ["Si", 0.6667, 0.3333, 0.3799], ["Si", 0.8333, 0.6667, 0.3799], ["Si", 0.8333, 0.1667, 0.3799], ["C", 0.1667, 0.6667, 0.3661], ["C", 0.3333, 0.0, 0.3661], ["C", 0.1667, 0.1667, 0.3661], ["C", 0.3333, 0.5, 0.3661], ["C", 0.5, 0.8333, 0.3661], ["C", 0.5, 0.3333, 0.3661], ["C", 0.6667, 0.6667, 0.3661], ["C", 0.8333, 0.0, 0.3661], ["C", 0.6667, 0.1667, 0.3661], ["C", 0.8333, 0.5, 0.3661], ["C", 0.0, 0.8333, 0.3661], ["C", 0.0, 0.3333, 0.3661], ["H", 0.1667, 0.6667, 0.3426], ["H", 0.3333, 0.0, 0.3426], ["H", 0.1667, 0.1667, 0.3426], ["H", 0.3333, 0.5, 0.3426], ["H", 0.5, 0.8333, 0.3426], ["H", 0.5, 0.3333, 0.3426], ["H", 0.6667, 0.6667, 0.3426], ["H", 0.8333, 0.0, 0.3426], ["H", 0.6667, 0.1667, 0.3426], ["H", 0.8333, 0.5, 0.3426], ["H", 0.0, 0.8333, 0.3426], ["H", 0.0, 0.3333, 0.3426], ["Si", 0.0002, 0.5045, 0.9989], ["Si", 0.1695, 0.8365, 0.0006], ["Si", 0.0, 0.0007, 0.0015], ["Si", 0.1623, 0.3273, 0.9993], ["Si", 0.3299, 0.6635, 0.9987], ["Si", 0.3347, 0.1733, 0.002], ["Si", 0.5041, 0.5035, 0.9993], ["Si", 0.6682, 0.8358, 0.0002], ["Si", 0.4985, 0.0023, 0.9988], ["Si", 0.6676, 0.3325, 0.9997], ["Si", 0.8326, 0.6642, 0.0003], ["Si", 0.8316, 0.1638, 0.9982], ["C", 0.1673, 0.6679, 0.0133], ["C", 0.3343, 0.0031, 0.0139], ["C", 0.1659, 0.1671, 0.0151], ["C", 0.3319, 0.4979, 0.0123], ["C", 0.4973, 0.8329, 0.012], ["C", 0.5041, 0.3376, 0.0139], ["C", 0.6685, 0.6689, 0.0139], ["C", 0.8331, 0.0015, 0.0143], ["C", 0.6666, 0.1651, 0.0129], ["C", 0.8338, 0.4995, 0.0138], ["C", 0.0003, 0.832, 0.0133], ["C", 0.998, 0.3343, 0.0118], ["Si", 0.1667, 0.6666, 0.055], ["Si", 0.3337, 0.0004, 0.0552], ["Si", 0.1664, 0.167, 0.0557], ["Si", 0.3329, 0.4994, 0.0545], ["Si", 0.4992, 0.8331, 0.0544], ["Si", 0.5012, 0.3346, 0.0552], ["Si", 0.667, 0.6669, 0.0551], ["Si", 0.833, 0.0006, 0.0552], ["Si", 0.6667, 0.166, 0.0546], ["Si", 0.8334, 0.4997, 0.0551], ["Si", 0.9999, 0.8328, 0.0551], ["Si", 0.9991, 0.3333, 0.0543], ["C", 0.1667, 0.5, 0.0689], ["C", 0.3333, 0.8333, 0.0689], ["C", 0.1667, 1.0, 0.0689], ["C", 0.3333, 0.3333, 0.0689], ["C", 0.5, 0.6667, 0.0689], ["C", 0.5, 0.1667, 0.0689], ["C", 0.6667, 0.5, 0.0689], ["C", 0.8333, 0.8333, 0.0689], ["C", 0.6667, 1.0, 0.0689], ["C", 0.8333, 0.3333, 0.0689], ["C", 0.0, 0.6667, 0.0689], ["C", 0.0, 0.1667, 0.0689], ["Si", 0.1667, 0.5, 0.1104], ["Si", 0.3333, 0.8333, 0.1104], ["Si", 0.1667, 1.0, 0.1104], ["Si", 0.3333, 0.3333, 0.1104], ["Si", 0.5, 0.6667, 0.1104], ["Si", 0.5, 0.1667, 0.1104], ["Si", 0.6667, 0.5, 0.1104], ["Si", 0.8333, 0.8333, 0.1104], ["Si", 0.6667, 1.0, 0.1104], ["Si", 0.8333, 0.3333, 0.1104], ["Si", 0.0, 0.6667, 0.1104], ["Si", 0.0, 0.1667, 0.1104], ["C", 0.1667, 0.6667, 0.1242], ["C", 0.3333, 0.0, 0.1242], ["C", 0.1667, 0.1667, 0.1242], ["C", 0.3333, 0.5, 0.1242], ["C", 0.5, 0.8333, 0.1242], ["C", 0.5, 0.3333, 0.1242], ["C", 0.6667, 0.6667, 0.1242], ["C", 0.8333, 0.0, 0.1242], ["C", 0.6667, 0.1667, 0.1242], ["C", 0.8333, 0.5, 0.1242], ["C", 0.0, 0.8333, 0.1242], ["C", 0.0, 0.3333, 0.1242], ["Si", 0.1667, 0.6667, 0.1656], ["Si", 0.3333, 0.0, 0.1656], ["Si", 0.1667, 0.1667, 0.1656], ["Si", 0.3333, 0.5, 0.1656], ["Si", 0.5, 0.8333, 0.1656], ["Si", 0.5, 0.3333, 0.1656], ["Si", 0.6667, 0.6667, 0.1656], ["Si", 0.8333, 0.0, 0.1656], ["Si", 0.6667, 0.1667, 0.1656], ["Si", 0.8333, 0.5, 0.1656], ["Si", 0.0, 0.8333, 0.1656], ["Si", 0.0, 0.3333, 0.1656], ["C", 1.0, 0.5, 0.1792], ["C", 0.1667, 0.8333, 0.1792], ["C", 0.0, 0.0, 0.1792], ["C", 0.1667, 0.3333, 0.1792], ["C", 0.3333, 0.6667, 0.1792], ["C", 0.3333, 0.1667, 0.1792], ["C", 0.5, 0.5, 0.1792], ["C", 0.6667, 0.8333, 0.1792], ["C", 0.5, 1.0, 0.1792], ["C", 0.6667, 0.3333, 0.1792], ["C", 0.8333, 0.6667, 0.1792], ["C", 0.8333, 0.1667, 0.1792], ["Si", 1.0, 0.5, 0.2207], ["Si", 0.1667, 0.8333, 0.2207], ["Si", 0.0, 0.0, 0.2207], ["Si", 0.1667, 0.3333, 0.2207], ["Si", 0.3333, 0.6667, 0.2207], ["Si", 0.3333, 0.1667, 0.2207], ["Si", 0.5, 0.5, 0.2207], ["Si", 0.6667, 0.8333, 0.2207], ["Si", 0.5, 1.0, 0.2207], ["Si", 0.6667, 0.3333, 0.2207], ["Si", 0.8333, 0.6667, 0.2207], ["Si", 0.8333, 0.1667, 0.2207], ["C", 0.1667, 0.6667, 0.2346], ["C", 0.3333, 0.0, 0.2346], ["C", 0.1667, 0.1667, 0.2346], ["C", 0.3333, 0.5, 0.2346], ["C", 0.5, 0.8333, 0.2346], ["C", 0.5, 0.3333, 0.2346], ["C", 0.6667, 0.6667, 0.2346], ["C", 0.8333, 0.0, 0.2346], ["C", 0.6667, 0.1667, 0.2346], ["C", 0.8333, 0.5, 0.2346], ["C", 0.0, 0.8333, 0.2346], ["C", 0.0, 0.3333, 0.2346], ["H", 0.1667, 0.6667, 0.258], ["H", 0.3333, 0.0, 0.258], ["H", 0.1667, 0.1667, 0.258], ["H", 0.3333, 0.5, 0.258], ["H", 0.5, 0.8333, 0.258], ["H", 0.5, 0.3333, 0.258], ["H", 0.6667, 0.6667, 0.258], ["H", 0.8333, 0.0, 0.258], ["H", 0.6667, 0.1667, 0.258], ["H", 0.8333, 0.5, 0.258], ["H", 0.0, 0.8333, 0.258], ["H", 0.0, 0.3333, 0.258], ["O", 0.317, 0.6308, 0.638], ["Hf", 0.9005, 0.001, 0.7157], ["O", 0.6283, 0.0717, 0.8508], ["O", 0.3689, 0.7967, 0.8497], ["O", 0.0642, 0.9959, 0.6989], ["O", 0.8856, 0.8765, 0.9165], ["O", 0.1684, 0.0898, 0.9169], ["O", 0.66, 0.3458, 0.6365], ["O", 0.8628, 0.1294, 0.6903], ["O", 0.1869, 0.8442, 0.9639], ["O", 0.4598, 0.1129, 0.8092], ["O", 0.7763, 0.2967, 0.9114], ["O", 0.3354, 0.4774, 0.7389], ["Hf", 0.994, 0.1237, 0.9337], ["O", 0.8144, 0.0526, 0.8125], ["Hf", 0.8143, 0.468, 0.9332], ["O", 0.0397, 0.1924, 0.74], ["O", 0.3947, 0.2085, 0.7497], ["Hf", 0.0612, 0.4314, 0.8833], ["O", 0.4973, 0.8947, 0.7002], ["O", 0.6445, 0.4138, 0.8476], ["Y", 0.3303, 0.474, 0.9345], ["O", 0.321, 0.3047, 0.6807], ["O", 0.5153, 0.9915, 0.6376], ["Hf", 0.6549, 0.9993, 0.6683], ["Hf", 0.0501, 0.9233, 0.8869], ["Hf", 0.6731, 0.6822, 0.6659], ["O", 0.339, 0.1874, 0.9667], ["O", 0.8243, 0.6712, 0.6356], ["O", 0.8155, 0.0769, 0.9066], ["O", 0.6979, 0.4527, 0.759], ["Hf", 0.6403, 0.0963, 0.809], ["Hf", 0.3012, 0.0705, 0.7817], ["O", 0.7468, 0.6562, 0.8187], ["Hf", 0.1235, 0.4082, 0.7408], ["O", 0.4445, 0.6354, 0.8063], ["O", 0.8217, 0.9565, 0.7568], ["Y", 0.6865, 0.7926, 0.7919], ["O", 0.8233, 0.167, 0.6366], ["Hf", 0.9833, 0.6639, 0.6627], ["O", 0.7776, 0.3058, 0.8009], ["Hf", 0.3439, 0.7441, 0.808], ["O", 0.8282, 0.1505, 0.9615], ["Hf", 0.7143, 0.718, 0.9372], ["O", 0.7216, 0.5573, 0.9084], ["O", 0.9222, 0.2879, 0.8533], ["O", 0.1238, 0.741, 0.6956], ["Hf", 0.8127, 0.0484, 0.8624], ["O", 0.4773, 0.1294, 0.9111], ["Hf", 0.8275, 0.5437, 0.7244], ["O", 0.1128, 0.4108, 0.6927], ["Hf", 0.9869, 0.1004, 0.784], ["O", 0.5075, 0.5139, 0.6381], ["O", 0.7081, 0.8509, 0.6947], ["Hf", 0.2901, 0.4663, 0.6654], ["O", 0.677, 0.8233, 0.8602], ["O", 0.6019, 0.6672, 0.7503], ["O", 0.2132, 0.8633, 0.9078], ["O", 0.8242, 0.6486, 0.9639], ["Hf", 0.6511, 0.0987, 0.9278], ["O", 0.3077, 0.6463, 0.962], ["O", 0.4638, 0.5353, 0.861], ["O", 0.8337, 0.684, 0.6903], ["Hf", 0.9966, 0.4209, 0.8147], ["Hf", 0.6815, 0.5963, 0.865], ["O", 0.6724, 0.8376, 0.6381], ["Hf", 0.9071, 0.3192, 0.6701], ["O", 0.1762, 0.9334, 0.8513], ["O", 0.0235, 0.0108, 0.6365], ["O", 0.1578, 0.3163, 0.6362], ["O", 0.9902, 0.4941, 0.6373], ["Hf", 0.7002, 0.4541, 0.8053], ["O", 0.3545, 0.0728, 0.6844], ["O", 0.9395, 0.5775, 0.8128], ["Y", 0.4044, 0.0011, 0.8694], ["O", 0.2943, 0.7064, 0.7348], ["Hf", 0.1886, 0.1059, 0.6656], ["O", 0.2565, 0.9277, 0.7462], ["O", 0.0624, 0.3202, 0.7875], ["O", 0.4927, 0.0137, 0.9623], ["O", 0.6748, 0.8382, 0.9645], ["Y", 0.3359, 0.4182, 0.8221], ["Hf", 0.5308, 0.27, 0.6716], ["O", 0.0035, 0.529, 0.9622], ["O", 0.9573, 0.9073, 0.7994], ["O", 0.9877, 0.4935, 0.741], ["Hf", 0.4746, 0.7319, 0.8793], ["O", 0.9462, 0.7166, 0.7488], ["Hf", 0.3099, 0.0413, 0.938], ["O", 0.0052, 0.5612, 0.9069], ["O", 0.1416, 0.8177, 0.637], ["O", 0.0008, 0.0064, 0.9664], ["O", 0.169, 0.5841, 0.7863], ["O", 0.9088, 0.7361, 0.865], ["Hf", 0.4822, 0.7112, 0.724], ["O", 0.1512, 0.3098, 0.9633], ["O", 0.4957, 0.4143, 0.793], ["O", 0.5363, 0.655, 0.9132], ["Hf", 0.4951, 0.4176, 0.7469], ["O", 0.5228, 0.9158, 0.9013], ["O", 0.9963, 0.0487, 0.8644], ["Hf", 0.1754, 0.687, 0.9333], ["O", 0.6796, 0.3322, 0.964], ["O", 0.6001, 0.4216, 0.705], ["Hf", 0.0049, 0.7891, 0.8243], ["O", 0.1986, 0.169, 0.7973], ["O", 0.1925, 0.8347, 0.7975], ["Hf", 0.3114, 0.8976, 0.7068], ["O", 0.3567, 0.1758, 0.6352], ["O", 0.5278, 0.8991, 0.7886], ["O", 0.669, 0.1941, 0.6814], ["O", 0.5144, 0.52, 0.9635], ["O", 0.8801, 0.4721, 0.6871], ["O", 0.172, 0.4997, 0.8435], ["Hf", 0.1213, 0.7092, 0.7579], ["O", 0.2659, 0.6057, 0.9033], ["O", 0.4751, 0.6088, 0.6879], ["O", 0.1109, 0.3156, 0.908]]}, "definitions": "The barrier for holes is the channel's valence edge less the insulator's, and that for electrons is the insulator's conduction edge less the channel's. By our own rule, the glass's valence edge passes over one filled level for every 20 anions, which in oxides usually puts it 0.2 to 0.7 eV under the highest, and with nitrogen can put it further. Its conduction edge passes over up to as many empty levels that are spread over fewer than ten atoms.", "run_times": ["r²SCAN and HSE06 on the channel's crystal (8 atoms): 8 s on 16 vCPUs (Intel Xeon).", "melt, quench and vibrations of the glass with PET-MAD, 6 runs (106 atoms): 2,317 to 2,906 s each on 4 vCPUs (AMD EPYC).", "r²SCAN relaxation of the glass in the DFT code, 6 runs (106 atoms): 122 to 735 s each on 16 vCPUs (AMD EPYC, Intel Xeon).", "levels of the glass in the DFT code, once with HSE06 and twice with dielectric-dependent PBE0, 6 runs (106 atoms): 489 to 1,132 s each on 16 vCPUs (AMD EPYC, Intel Xeon).", "melt and quench of the insulator on the channel with PET-MAD, 10 runs (286 atoms): 1,287 to 5,938 s each on 16 vCPUs (AMD EPYC).", "r²SCAN relaxation of the stack in the DFT code, 10 runs (382 atoms): 294 to 981 s each on 16 vCPUs (AMD EPYC, Intel Xeon)."]}